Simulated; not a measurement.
{"material": "amorphous SiO₂/largely crystalline HfO₂ with an oxide layer of 75% Zr and 25% La", "family": "dipole layers between amorphous silica and largely crystalline hafnia", "design": {"dopant": "La", "codopant": "Zr", "share": 75}, "added_cations_1e14_per_cm2": {"La": 1.81, "Zr": 5.44}, "method": "Learned potentials made this structure. NEP89 quenched the two films, and PET-MAD relaxed them, and then, with every mass set to 25 u, melted the middle of the stack at 5000 K, held it at 3200 K for 4.5 ps, cooled it to 1400 K in 9 ps and then to 100 K, and relaxed it. r²SCAN at 500 eV (PAW, Γ point, dipole correction) then relaxed it for up to 12 steps, towards 0.12 eV/Å. Atoms tagged 0 stayed where the potentials put them, and those tagged 2 moved as one body. The undoped stacks' and crystalline oxides' values were calculated beforehand in the DFT code, with the same PAW files. A threshold shift is the vacuum step of a blank, which is the same stack with a layer of HfO₂, less this stack's.", "check_against_measurements": "This method missed its check: for six elements, differences between mean shifts were 0.32 V off, where 0.25 was allowed and predicting no change gives 0.44. That supports a large change's direction, and not its size. The other quantities are unchecked. No measured shift was compared for Zr.", "limits": "There is no silicon channel, gate metal or fixed charge, and the layer was put at the interface by hand. The potentials have no explicit long-range electrostatics. PET-MAD's energies favour large dipoles more than r²SCAN's do, so it probably exaggerates differences between layers. The slab's free faces can set its gap. The melt's height is fixed by an assumed volume for each oxide, which the added thickness mostly repeats.", "note": "This is one small glass. Its step scatters from glass to glass by 0.6 to 1.2 V, depending on the layer, so only the mean of many is a prediction. A state's shares are as the DFT code divides it among the atoms, and another division would give other shares.", "zero_of_the_shifts": "The blank only adds HfO₂ to HfO₂, which should shift nothing, yet its vacuum step lies 0.26 ± 0.05 V from that of the stack with no layer, for an unknown cause. So the zero of these shifts is unsure by about that much, and those from the blank were mostly more negative than the measured ones. This layer's mean shift is negative from the blank and positive from the stack with no layer, so the calculation doesn't show which way it moves a threshold.", "threshold_shift_of_all_cells_V": {"mean": -0.254, "standard_error": 0.067, "cells": 128, "mean_from_the_stack_with_no_layer": 0.01}, "r2SCAN": {"vacuum_step_hafnia_less_silica_eV": -1.047, "slab_gap_eV": 4.121, "highest_filled_state_shares": {"Si": 0.0, "O": 0.95, "Hf": 0.04, "Zr": 0.0, "La": 0.0}, "lowest_empty_state_shares": {"Si": 0.01, "O": 0.31, "Hf": 0.05, "Zr": 0.43, "La": 0.2}, "threshold_shift_V": -1.035, "largest_force_left_eV_per_angstrom": 0.114, "dopants": {"La": {"effective_coordination_number": 5.6, "oxygen_bond_angstrom": 2.452, "share_of_its_oxygens_on_Si": 0.5, "share_of_its_oxygens_on_Hf": 0.5}, "Zr": {"effective_coordination_number": 5.85, "oxygen_bond_angstrom": 2.118, "share_of_its_oxygens_on_Si": 0.46, "share_of_its_oxygens_on_Hf": 0.43}}, "Si_O_Si_bridges": 42, "oxygens_on_one_Si": 12, "O_O_bonds": 0}, "structure_from_the_learned_potentials": {"cell_angstrom": [10.5, 10.5, 29.0], "elements": "Si Si Si O O Si O Si O O O O O Si O Si O Si O O O Si O O Si O O O O O Si Si Si O Si Si O Si O O O O Si O Si O O O O O Si Si O O O Si Si O O O Si O O Si O O O O O O O O Hf O O O Hf O O O O O O O O O O O Hf Hf O O O O Hf O Hf Hf Hf Hf Hf O O O O Hf O Hf O Hf Hf O O O O Hf O O Hf O Hf Hf Hf O O Hf Hf O Hf Hf O O O O Hf O O O O O O O O O Zr Zr Zr O O O O O O Zr O O O Zr O O O La La O O O Zr", "tags": "10000010011110101010001000001111110011000001101000111111111011110110100012221221221222211111122111212121121212221121112221122111221221211122122111111111111111111111111", "positions_angstrom": [[4.426, 5.077, 11.391], [4.351, 6.326, 8.742], [2.448, 8.462, 7.893], [2.838, 4.144, 6.053], [7.627, 9.33, 5.196], [5.653, 1.527, 7.643], [5.249, 0.642, 8.895], [7.677, 0.293, 5.89], [6.146, 0.677, 6.323], [2.459, 10.178, 17.735], [1.957, 1.974, 12.014], [3.9, 6.157, 10.285], [3.797, 5.542, 12.819], [7.079, 5.138, 5.996], [7.902, 9.96, 11.344], [1.261, 4.443, 6.303], [2.002, 3.996, 10.178], [0.442, 7.311, 6.244], [8.327, 9.221, 13.789], [1.574, 8.473, 6.51], [0.241, 3.421, 5.502], [9.214, 2.897, 5.818], [0.505, 5.329, 12.815], [8.537, 1.519, 5.159], [8.112, 7.9, 5.826], [5.745, 7.101, 8.584], [7.882, 7.853, 7.446], [10.353, 6.924, 7.695], [10.015, 3.959, 10.467], [2.906, 9.085, 12.895], [0.105, 7.583, 9.191], [9.336, 10.147, 10.563], [7.358, 6.187, 11.395], [0.471, 6.206, 9.976], [7.291, 6.694, 8.436], [4.309, 4.074, 6.732], [5.764, 9.628, 12.943], [7.27, 9.11, 12.557], [3.362, 9.729, 8.241], [4.557, 2.524, 7.044], [8.149, 4.062, 5.434], [8.451, 0.153, 7.308], [8.473, 1.536, 8.176], [9.565, 8.674, 9.805], [3.815, 0.235, 9.459], [7.405, 5.312, 7.587], [1.467, 8.446, 9.168], [3.285, 7.091, 7.808], [7.002, 2.208, 8.246], [9.685, 7.836, 5.391], [8.741, 8.21, 15.007], [9.885, 4.454, 12.021], [7.922, 6.468, 9.887], [4.144, 3.473, 11.213], [9.371, 3.414, 13.188], [4.242, 9.973, 12.557], [4.037, 1.876, 14.723], [9.111, 0.945, 9.576], [2.923, 1.573, 9.635], [4.376, 4.826, 8.166], [2.73, 2.707, 10.815], [6.056, 5.231, 11.382], [3.799, 0.784, 13.481], [0.7, 4.644, 9.524], [0.984, 4.418, 7.923], [4.092, 10.154, 10.948], [4.437, 1.208, 16.151], [9.368, 2.627, 7.416], [10.26, 1.226, 16.686], [7.318, 6.586, 5.261], [1.026, 5.926, 5.665], [5.529, 4.662, 5.806], [1.441, 9.917, 19.725], [3.834, 6.385, 22.018], [6.321, 1.139, 23.777], [3.834, 9.885, 22.02], [6.719, 2.78, 19.78], [6.363, 6.386, 21.821], [1.116, 6.381, 21.842], [5.195, 4.689, 20.047], [6.32, 4.636, 23.775], [3.521, 1.131, 23.838], [4.979, 9.692, 18.172], [8.76, 8.133, 23.841], [1.075, 4.632, 23.798], [6.321, 8.142, 23.771], [9.09, 2.878, 22.026], [7.947, 9.932, 18.162], [6.459, 9.814, 19.691], [3.507, 8.079, 17.709], [7.775, 8.15, 19.972], [7.733, 1.064, 20.044], [5.191, 6.59, 18.083], [6.362, 9.892, 21.817], [2.372, 6.382, 23.421], [10.47, 4.656, 20.183], [1.324, 6.329, 19.654], [9.151, 4.693, 18.372], [10.208, 1.13, 22.321], [9.217, 0.992, 18.524], [7.613, 9.883, 23.405], [2.541, 1.172, 19.796], [1.117, 9.883, 21.84], [5.427, 2.603, 18.259], [2.535, 4.582, 19.917], [2.372, 2.881, 23.421], [0.005, 8.105, 20.181], [10.205, 4.63, 22.323], [5.178, 1.016, 20.133], [7.613, 6.383, 23.408], [2.372, 9.882, 23.422], [9.09, 9.881, 22.024], [0.038, 9.759, 18.304], [8.133, 2.706, 18.164], [6.365, 2.881, 21.818], [1.408, 2.949, 19.712], [4.56, 6.536, 15.418], [1.574, 1.011, 14.987], [7.613, 2.879, 23.407], [3.52, 8.132, 23.837], [4.952, 4.635, 22.302], [4.018, 4.638, 18.371], [6.502, 6.506, 19.735], [1.118, 2.876, 21.839], [3.836, 2.884, 22.022], [9.166, 8.157, 18.499], [4.013, 1.03, 18.285], [2.484, 8.175, 19.467], [4.951, 8.136, 22.299], [4.953, 1.135, 22.301], [2.743, 2.917, 17.838], [1.076, 8.134, 23.798], [8.759, 4.629, 23.839], [10.356, 6.404, 18.236], [10.206, 8.133, 22.323], [7.71, 4.648, 19.784], [0.002, 1.177, 20.104], [9.622, 6.916, 14.518], [1.077, 1.134, 23.798], [8.763, 1.129, 23.84], [0.209, 3.276, 18.107], [9.09, 6.382, 22.029], [3.519, 4.634, 23.836], [7.299, 7.746, 15.556], [9.182, 4.926, 14.551], [1.455, 0.236, 13.026], [0.879, 9.876, 16.195], [5.191, 4.372, 16.608], [9.552, 8.763, 16.308], [8.574, 5.491, 12.174], [5.278, 8.114, 20.248], [2.21, 8.188, 16.162], [0.046, 10.393, 11.617], [6.455, 6.197, 16.36], [0.651, 9.233, 14.227], [7.801, 6.547, 18.047], [2.696, 6.147, 18.009], [1.226, 2.742, 16.245], [8.291, 4.659, 16.427], [6.709, 5.026, 14.564], [7.017, 7.571, 12.127], [1.692, 7.136, 13.957], [6.693, 2.655, 16.197], [5.379, 2.706, 14.265], [0.352, 4.308, 15.517], [3.035, 3.185, 14.94], [4.67, 4.762, 14.496]]}, "structure_after_r2SCAN": {"cell_angstrom": [10.5, 10.5, 29.0], "elements": "Si Si Si O O Si O Si O O O O O Si O Si O Si O O O Si O O Si O O O O O Si Si Si O Si Si O Si O O O O Si O Si O O O O O Si Si O O O Si Si O O O Si O O Si O O O O O O O O Hf O O O Hf O O O O O O O O O O O Hf Hf O O O O Hf O Hf Hf Hf Hf Hf O O O O Hf O Hf O Hf Hf O O O O Hf O O Hf O Hf Hf Hf O O Hf Hf O Hf Hf O O O O Hf O O O O O O O O O Zr Zr Zr O O O O O O Zr O O O Zr O O O La La O O O Zr", "tags": "10000010011110101010001000001111110011000001101000111111111011110110100012221221221222211111122111212121121212221121112221122111221221211122122111111111111111111111111", "positions_angstrom": [[4.356, 5.03, 11.358], [4.351, 6.326, 8.742], [2.448, 8.462, 7.893], [2.838, 4.144, 6.053], [7.627, 9.33, 5.196], [5.653, 1.527, 7.643], [5.26, 0.644, 8.896], [7.677, 0.293, 5.89], [6.146, 0.677, 6.323], [2.548, 9.703, 17.41], [1.864, 1.896, 12.013], [3.838, 6.135, 10.269], [3.742, 5.477, 12.802], [7.079, 5.138, 5.996], [7.891, 9.842, 11.34], [1.261, 4.443, 6.303], [1.937, 3.932, 10.203], [0.442, 7.311, 6.244], [8.286, 9.028, 13.802], [1.574, 8.473, 6.51], [0.241, 3.421, 5.502], [9.214, 2.897, 5.818], [0.394, 4.967, 12.668], [8.537, 1.519, 5.159], [8.112, 7.9, 5.826], [5.745, 7.101, 8.584], [7.882, 7.853, 7.446], [10.353, 6.924, 7.695], [9.925, 3.827, 10.256], [2.939, 8.864, 12.754], [0.106, 7.545, 9.189], [9.295, 10.081, 10.522], [7.328, 6.04, 11.342], [0.437, 6.158, 9.98], [7.291, 6.694, 8.436], [4.309, 4.074, 6.732], [5.764, 9.445, 12.901], [7.278, 8.949, 12.531], [3.362, 9.729, 8.241], [4.557, 2.524, 7.044], [8.149, 4.062, 5.434], [8.451, 0.153, 7.308], [8.473, 1.536, 8.176], [9.536, 8.627, 9.746], [3.838, 0.202, 9.448], [7.405, 5.312, 7.587], [1.475, 8.4, 9.177], [3.285, 7.091, 7.808], [7.002, 2.208, 8.246], [9.685, 7.836, 5.391], [8.685, 7.879, 14.903], [9.765, 4.142, 11.844], [7.921, 6.423, 9.873], [4.074, 3.422, 11.225], [9.224, 3.066, 12.949], [4.261, 9.759, 12.438], [4.047, 1.648, 14.519], [9.066, 0.91, 9.581], [2.922, 1.506, 9.685], [4.376, 4.826, 8.166], [2.663, 2.642, 10.849], [5.978, 5.166, 11.281], [3.784, 0.618, 13.244], [0.67, 4.599, 9.5], [0.984, 4.418, 7.923], [4.15, 9.962, 10.842], [4.516, 0.872, 15.872], [9.368, 2.627, 7.416], [10.313, 0.762, 16.467], [7.318, 6.586, 5.261], [1.026, 5.926, 5.665], [5.529, 4.662, 5.806], [1.595, 9.365, 19.47], [3.97, 5.867, 21.774], [6.458, 0.621, 23.533], [3.971, 9.367, 21.776], [6.805, 2.284, 19.531], [6.5, 5.868, 21.576], [1.253, 5.863, 21.597], [5.328, 4.131, 19.847], [6.457, 4.118, 23.53], [3.658, 0.613, 23.594], [5.058, 9.179, 17.891], [8.898, 7.615, 23.596], [1.212, 4.114, 23.553], [6.458, 7.624, 23.526], [9.227, 2.36, 21.782], [8.047, 9.429, 17.955], [6.546, 9.303, 19.436], [3.602, 7.456, 17.237], [7.911, 7.659, 19.763], [7.841, 0.581, 19.813], [5.308, 6.027, 17.962], [6.5, 9.374, 21.572], [2.509, 5.864, 23.177], [10.576, 4.148, 19.933], [1.457, 5.828, 19.385], [9.248, 4.196, 18.142], [10.345, 0.612, 22.077], [9.3, 0.495, 18.32], [7.75, 9.365, 23.161], [2.663, 0.632, 19.543], [1.254, 9.365, 21.596], [5.474, 2.152, 18.015], [2.646, 4.083, 19.693], [2.509, 2.363, 23.176], [0.158, 7.593, 19.936], [10.342, 4.112, 22.079], [5.296, 0.51, 19.857], [7.75, 5.865, 23.164], [2.509, 9.364, 23.177], [9.227, 9.363, 21.78], [0.144, 9.293, 18.098], [8.199, 2.207, 17.894], [6.502, 2.363, 21.574], [1.519, 2.426, 19.48], [4.551, 6.301, 15.507], [1.682, 0.672, 14.843], [7.75, 2.361, 23.163], [3.658, 7.614, 23.593], [5.089, 4.117, 22.057], [4.126, 4.098, 18.182], [6.639, 6.008, 19.54], [1.254, 2.358, 21.594], [3.973, 2.366, 21.778], [9.295, 7.668, 18.301], [4.095, 0.503, 18.015], [2.601, 7.639, 19.093], [5.088, 7.618, 22.055], [5.09, 0.617, 22.057], [2.808, 2.417, 17.64], [1.213, 7.616, 23.554], [8.896, 4.111, 23.594], [10.469, 5.897, 17.989], [10.343, 7.615, 22.079], [7.831, 4.136, 19.544], [0.12, 0.695, 19.868], [9.472, 6.581, 14.292], [1.214, 0.616, 23.554], [8.9, 0.611, 23.595], [0.278, 2.778, 17.897], [9.228, 5.864, 21.784], [3.656, 4.116, 23.592], [7.265, 7.463, 15.532], [9.087, 4.569, 14.339], [1.492, 0.02, 12.893], [0.93, 9.481, 16.0], [5.251, 3.981, 16.375], [9.641, 8.313, 16.138], [8.483, 5.197, 12.048], [5.413, 7.617, 20.015], [2.133, 7.677, 15.857], [0.039, 10.282, 11.526], [6.569, 5.795, 16.264], [0.638, 8.974, 13.995], [7.943, 6.062, 17.86], [2.787, 5.58, 17.699], [1.236, 2.356, 16.054], [8.2, 4.22, 16.204], [6.674, 4.88, 14.324], [7.068, 7.403, 12.134], [1.588, 6.857, 13.673], [6.71, 2.178, 15.971], [5.372, 2.503, 14.05], [0.201, 3.825, 15.325], [3.043, 2.93, 14.802], [4.685, 4.536, 14.408]]}, "run_times": ["melt and quench of 2 cells with the learned potential PET-MAD, 64 runs (167 atoms): 2,457 to 5,868 s each on 4 vCPUs (AMD EPYC, Intel Xeon).", "r²SCAN relaxation, 128 runs (167 atoms): 83 to 925 s each on 16 vCPUs (AMD EPYC, Intel Xeon).", "HSE06 single point, 4 runs (167 atoms): 431 to 597 s each on 16 vCPUs (AMD EPYC)."]}